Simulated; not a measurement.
{"formula": "Zr5Se8", "space_group": "Cm", "property": "one free layer's structure and bands, and the energy to peel it off the crystal", "method": {"name": "r²SCAN+rVV10", "program": "dft", "known_error": "In our tests its exfoliation energies lay within the wide scatter of measurements for three crystals and 35% under the one measurement for a fourth, and of gapless layers only graphene has been compared, whose work function it put 0.3 eV too low."}, "notes": ["The layer is polar, so its work functions are for its lower face and then its upper one, by the heights in its structure.", "The layer's values leave out spin–orbit coupling.", "The shortest contact between the crystal's layers is Se–Se.", "The layer was relaxed with about 14 Å of vacuum between its images, keeping its symmetry, and wasn't tested for distortions or unstable vibrations. Its cell is converged to about 0.3% by its stress, with any steps made between relaxations in fixed cells.", "The space group and the ground state are the bulk crystal's, as are the sizes of the errors in the later notes, though their warnings about the method hold for the layer too."], "structure": {"free_layer": {"layer_group_in_its_standard_setting": "pm11", "cell": {"a": 3.732, "b": 6.46, "gamma": 90.0}, "columns": ["element", "x", "y", "height_Å"], "atoms": [["Zr", 0.0, 0.0757, -3.288], ["Zr", 0.5, 0.5701, -3.137], ["Zr", 0.0, 0.4195, -0.144], ["Zr", 0.5, 0.2572, 3.236], ["Zr", 0.0, 0.7593, 3.274], ["Se", 0.5, 0.2421, -4.849], ["Se", 0.0, 0.7323, -4.791], ["Se", 0.0, 0.7592, -1.48], ["Se", 0.5, 0.2158, -1.472], ["Se", 0.5, 0.5973, 1.552], ["Se", 0.0, 0.0851, 1.573], ["Se", 0.0, 0.4234, 4.816], ["Se", 0.5, 0.925, 4.849]], "relaxed_in": "r²SCAN+rVV10"}, "bulk_crystal": {"cell": {"a": 25.493, "b": 3.732, "c": 6.46, "beta": 94.16}, "sites": [["Zr", "2a", 0, 0, 0], ["Zr", "2a", 0.1227, 0, 0.3792], ["Zr", "2a", 0.2575, 0, 0.7576], ["Zr", "2a", 0.5058, 0, 0.4963], ["Zr", "2a", 0.7567, 0, 0.2555], ["Se", "2a", 0.0707, 0, 0.7045], ["Se", "2a", 0.1909, 0, 0.0654], ["Se", "2a", 0.3185, 0, 0.4405], ["Se", "2a", 0.4383, 0, 0.1493], ["Se", "2a", 0.5709, 0, 0.1602], ["Se", "2a", 0.6898, 0, 0.575], ["Se", "2a", 0.8194, 0, 0.9407], ["Se", "2a", 0.9405, 0, 0.6397]], "relaxed_in": "r²SCAN+rVV10", "starting_structure": "a calculated one from the Alexandria database"}}, "values": {"exfoliation_energy_meV_per_Å2": 22.5, "exfoliation_energy_meV_per_atom": 42, "layer_band_gap_eV": 0.0, "layer_states_at_fermi_level_per_eV_per_atom": 0.45, "layer_work_function_eV": [5.56, 4.98], "layer_step_in_vacuum_level_eV": 0.57, "layer_magnetic_order": "none", "layer_thickness_between_outermost_nuclei_Å": 9.7, "layer_strain_when_freed_percent": 0.0, "layer_spacing_in_the_crystal_Å": 12.71, "shortest_contact_between_layers_Å": 3.7}, "ground_state": {"method": "r²SCAN+rVV10", "program": "dft", "energy_above_hull_meV_per_atom": 78, "magnetic_order": "none"}, "run_times": {"this_property": ["r²SCAN+rVV10 single point, 11 runs (13 atoms): from 17 s (135 k-points, cell with vacuum) to 93 s (810 k-points) on 16 vCPUs (AMD EPYC), summing to 13 min.", "r²SCAN+rVV10 relaxation in a fixed cell, 3 runs (13 atoms, 135 k-points, cell with vacuum): from 32 s (5 steps) to 40 s (7 steps) on 16 vCPUs (AMD EPYC), summing to 1.8 min.", "r²SCAN+rVV10 single point with band energies (13 atoms, 135 k-points, bands at 129 k-points, cell with vacuum): 39 s on 16 vCPUs (AMD EPYC).", "Together these used 4.0 vCPU-hours."]}}